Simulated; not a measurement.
{"formula": "KTlZrTe3", "space_group": "P2_1/m", "property": "orbital make-up of the electronic states", "method": {"name": "r²SCAN+rVV10, with Löwdin's projections of the states", "program": "our DFT code", "known_error": "In our tests on 61 crystals, our DFT code and VASP agreed within 0.05 eV on a centre and 1 point on a share nine times in ten, but another choice of orbitals often changes a share by 10 to 60% of itself, and typically moves a centre by 0.1 eV, or by 0.3 for an early metal's d and 0.7 for a metal's p."}, "notes": ["Our DFT code projects the states on free atoms' orbitals, made orthogonal by Löwdin's method, and our own script averages over energy, so counts and shares are approximate.", "A shell's centre is the mean energy of the middle 80% of its filled states, over all its element's atoms, and its marks are the means around their 10% and 90% points. Its count includes its share of the bonds, so a formally empty shell has one too.", "Energies are from the valence-band top, and states are counted down to −17 eV. A shell may have gaps between its marks, so its centre is a mean and needn't be a level. Weight in a distant band can pull a mark far out, and the centre too.", "The shares of the highest filled and the lowest empty state are means over any states that are degenerate with them. Those within 0.3 eV can differ, since a flatter band nearby can outweigh that state.", "The rest of the states lies in shells that aren't named, such as most elements' outer s, or in no orbital, as between the atoms. Most metals' empty p shells aren't projected on, so their neighbours' counts and shares take in part of that weight.", "These states are calculated without spin–orbit coupling, which would split Te 5p and Tl 6p."], "caution": "The crystal's structure or ground state is in some doubt; see the notes after the results.", "structure": {"cell": {"a": 8.459, "b": 4.23, "c": 11.377, "beta": 95.36}, "sites": [["K", "2e", 0.2479, 0.25, 0.482], ["Tl", "2e", 0.936, 0.25, 0.8554], ["Zr", "2e", 0.5946, 0.25, 0.1706], ["Te", "2e", 0.3069, 0.25, 0.9871], ["Te", "2e", 0.5631, 0.25, 0.7051], ["Te", "2e", 0.8872, 0.25, 0.3063]], "relaxed_in": "r²SCAN+rVV10", "starting_structure": "a calculated one from the Open Quantum Materials Database"}, "values": {"filled_shells": {"K 3p": {"electrons_per_atom": 6.0, "centre_eV": -14.36, "lower_mark_eV": -14.4, "upper_mark_eV": -14.3}, "Tl 6s": {"electrons_per_atom": 1.9, "centre_eV": -5.04, "lower_mark_eV": -6.7, "upper_mark_eV": -1.2}, "Tl 6p": {"electrons_per_atom": 1.2, "centre_eV": null, "lower_mark_eV": null, "upper_mark_eV": -1.3}, "Zr 4d": {"electrons_per_atom": 2.7, "centre_eV": null, "lower_mark_eV": null, "upper_mark_eV": -1.2}, "Te 5s": {"electrons_per_atom": 1.8, "centre_eV": -10.85, "lower_mark_eV": -11.7, "upper_mark_eV": -9.3}, "Te 5p": {"electrons_per_atom": 4.6, "centre_eV": -2.33, "lower_mark_eV": -4.1, "upper_mark_eV": -0.9}}, "shares_within_0.3_eV_of_the_valence_band_top_percent": {"Te 5p": 63, "Zr 4d": 19, "Tl 6s": 13, "Tl 6p": 2, "the rest": 3}, "shares_within_0.3_eV_of_the_conduction_band_bottom_percent": {"Zr 4d": 76, "Te 5p": 14, "Tl 6p": 1, "Tl 6s": 1, "Te 5s": 1, "the rest": 7}, "shares_of_the_highest_filled_state_percent": {"Te 5p": 56, "Zr 4d": 25, "Tl 6s": 13, "Tl 6p": 1, "the rest": 3}, "shares_of_the_lowest_empty_state_percent": {"Zr 4d": 80, "Te 5p": 10, "Te 5s": 1, "Tl 6p": 1, "the rest": 8}}, "ground_state": {"method": "r²SCAN+rVV10", "program": "our DFT code", "energy_above_hull_meV_per_atom": 0, "magnetic_order": "none"}, "notes_on_the_results": {"notes": ["Part of Tl 6p lies far down, among the s bands, which pull its lower mark down to −11.1 eV, and can pull its centre too, which comes out at −4.28 eV, so neither is given as a value.", "Part of Zr 4d lies far down, among the s bands, which pull its lower mark down to −7.2 eV, and can pull its centre too, which comes out at −2.68 eV, so neither is given as a value.", "The highest energy at which K 3p holds most of the states is −14.27 eV, and the next band begins 2.20 eV above that.", "The remaining notes are on the crystal's structure and ground state.", "In r²SCAN+rVV10, a gap as narrow as this crystal's is often half the real one, or less."]}, "run_times": {"this_property": ["Our DFT code, r²SCAN+rVV10 single point with density of states (12 atoms, 84 k-points, 455-point k-mesh for the density of states): 49 s on 16 vCPUs (Intel Xeon)."]}}